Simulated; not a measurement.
{"formula": "Co2Zn2B", "space_group": "P4/mbm", "property": "magnetic ground state among collinear orders", "method": {"name": "r²SCAN", "program": "dft", "known_error": "On metals of V to Ni other than oxides and halides in our tests, it told rightly whether a magnet has a net moment or is an antiferromagnet in 82 of 96, made strong magnets' net moments 14% too large on average, and gave moments to 13 of 22 that have no magnetic order. Its competing phases and elements may have used any of our builds. Put on one zero, their energies agreed within 0.13 meV per atom in nine of ten, but about one magnetic run in fifty ended in another state."}, "notes": ["The moments are spins alone, and a site's is that within a sphere whose radius is about 0.4 of its atom's shortest bond.", "r²SCAN puts the magnetic metals Cr, Fe and Co too low in energy beside many of their compounds, so one that has been made can seem unstable, most of all where that element is among its competing phases.", "Plain r²SCAN's moments in the antiferromagnetic metals that we tested were about right where the measured ones are large, but 1 to 2 μB too high where those are about 2 μB or less. Plain r²SCAN also gives moments, small or large, to many metals that have no magnetic order."], "caution": "Some of these results are doubtful; see the notes after them.", "structure": {"cell": {"a": 5.226, "c": 4.035}, "sites": [["Co", "4g", 0.1537, 0.6537, 0], ["Zn", "4h", 0.3345, 0.8345, 0.5], ["B", "2a", 0, 0, 0]], "relaxed_in": "r²SCAN", "starting_structure": "a calculated one from the Alexandria database"}, "values": {"magnetic_order": "antiferromagnetic", "kind_of_order_is_decided_in_this_method": true, "net_moment_μB_per_formula_unit": 0.0, "site_moments_μB": {"Co": [1.1, -1.1]}, "list_of_orders": [{"order": "the ground state's order (spins opposed in all of the Co–Co pairs at 2.80 Å and all at 4.04 Å)", "energy_meV_per_magnetic_atom": -82}, {"order": "spins opposed in all of the Co–Co pairs at 2.80 Å and none at 4.04 Å (0.7 μB on Co)", "energy_meV_per_magnetic_atom": -17.0}, {"order": "no moments", "energy_meV_per_magnetic_atom": 0}]}, "ground_state": {"method": "r²SCAN", "program": "dft", "energy_above_hull_meV_per_atom": 105}, "notes_on_the_results": {"notes": ["By their coarse meshes of k-points, the list's energies can be several meV off.", "Spins are parallel out to 2.27 Å, and opposed in all of the Co–Co pairs at 2.80 Å and in none at 3.96 Å.", "This is the lowest state found from 19 collinear starts. The list's distances and energies, per Co, are from rougher runs with fewer k-points, on one structure close to the final one. With the two compared states relaxed and with the full k-points, this state lies 74 meV per Co below the state without moments."]}}